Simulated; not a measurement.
{"formula": "K3Pm2TbSe6", "space_group": "C2/m", "property": "relaxed structure and formation energy", "method": {"name": "r²SCAN+rVV10", "program": "our DFT code"}, "notes": ["A learned potential took the relaxation's first steps, and DFT finished it. No distortion of lower symmetry was looked for, except any that an order of spins or orbitals brings, so the crystal may be unstable against one.", "The hull is built from a list of measured and predicted phases of these elements, in the same method. Most of those were relaxed by a learned potential and then loosely by DFT, which in a few left the potential's cell as it was.", "The density takes Pm's mass number as 145.", "A label such as K1 counts that element's sites, in the structure's order.", "The formation energy is relative to bcc K, double hcp Pm, hcp Tb (taken without spin, though weak 5d moments would lower that metal by about 20 meV per atom in r²SCAN with 4f frozen) and trigonal Se.", "Our list of phases has no other structure of this formula, so none was compared.", "Pm and Tb are calculated as trivalent, with their 4f electrons held in the core, so those moments and levels are left out. Their PAW files are pslibrary's, regenerated with an added f projector that was set by agreement with VASP.", "Holding 4f in the core leaves false steps in formation energy from one lanthanide to the next. The energy above the hull mostly cancels these steps. A frozen 4f shell overstates the lanthanides' contraction. In our r²SCAN tests against measured cells, insulators' volumes were typically 2% too large with Pr or Nd and 1 to 2% too small with Dy to Tm, against 0.5% too large with Y, La or Lu.", "Promethium has no stable isotope, so this crystal is radioactive.", "The gap in r²SCAN+rVV10 is usually too narrow, but the 4f levels that are left out, above all Pr's and Tb's, can really lie inside a wide gap, and make the real one narrower still."], "values": {"formation_energy_eV_per_atom": -2.047, "energy_above_hull_meV_per_atom": 1, "band_gap_eV": 2.18, "gap_is_direct": false, "least_direct_gap_eV": 2.61, "density_g_per_cm3": 4.87, "volume_Å3_per_atom": 29.57, "magnetic_order_without_4f_moments": "none", "dimensions_of_bonding": 3, "is_polar": false, "nearest_neighbours_Å": {"Tb–Se": 2.9, "Pm–Se": 2.95, "K–Se": 3.27}, "neighbours": {"K1": "6 Se (4 at 3.27 and 2 at 3.31 Å) [KSe₆ octahedron, angles 80 to 100°]", "K2": "6 Se (2 at 3.27, 2 at 3.28 and 2 at 3.30 Å) [KSe₆ octahedron, angles 79 to 100°]", "Pm": "6 Se at 2.95 Å [PmSe₆ octahedron, angles 86 to 93°]", "Tb": "6 Se at 2.90 Å [TbSe₆ octahedron]", "Se1": "1 Tb at 2.90 Å, 2 Pm at 2.95 Å and 3 K (2 at 3.28 and 1 at 3.31 Å)", "Se2": "1 Tb at 2.90 Å, 2 Pm at 2.95 Å and 3 K (2 at 3.27 and 1 at 3.30 Å)"}, "lowest_mixture_of_other_formulas": [{"formula": "KPmSe2", "space_group": "R-3m", "share_of_atoms": 0.667, "formation_energy_eV_per_atom": -2.043, "structure_is_by_analogy": true}, {"formula": "KTbSe2", "space_group": "R-3m", "share_of_atoms": 0.333, "formation_energy_eV_per_atom": -2.06, "structure_is_by_analogy": true}], "energy_above_that_mixture_meV_per_atom": 1}, "structure": {"cell": {"a": 7.361, "b": 12.75, "c": 7.951, "beta": 107.98}, "sites": [["K", "2a", 0, 0, 0], ["K", "4g", 0, 0.3322, 0], ["Pm", "4h", 0, 0.1665, 0.5], ["Tb", "2d", 0, 0.5, 0.5], ["Se", "4i", 0.2427, 0, 0.7117], ["Se", "8j", 0.2344, 0.336, 0.7114]], "relaxed_in": "r²SCAN+rVV10", "before_relaxation": {"source": "a calculated one from the Alexandria database", "space_group": "C2/m", "cell": {"a": 7.431, "b": 12.871, "c": 8.087, "beta": 107.84}, "sites": [["K", "2a", 0, 0, 0], ["K", "4g", 0, 0.3326, 0], ["Pm", "4h", 0, 0.1666, 0.5], ["Tb", "2d", 0, 0.5, 0.5], ["Se", "4i", 0.2413, 0, 0.7085], ["Se", "8j", 0.2335, 0.3359, 0.7083]]}}, "notes_on_the_results": {"notes": ["Through its 6 Se, Pm shares edges with 3 Pm and 3 Tb. Through its 6 Se, Tb shares edges with 6 Pm. That count leaves out K.", "No moments survive from a start with parallel spins.", "The band gap is indirect, from Γ to the zone-boundary point k = (0, 1, 0). The least direct gap lies at a point near k = (0, 0.85, 0). Here k is in the reciprocal axes of the conventional cell."], "on_the_method": {"known_error": "On compounds with a large volume per atom in our tests, it missed measured formation enthalpies by 0.06 eV per atom and volumes by 1.7% on average. Its competing phases and elements may have used any of our builds. Put on one zero, their energies agreed within 0.13 meV per atom in nine of ten, but about one magnetic run in fifty ended in another state."}}, "run_times": {"relaxation_and_ground_state": ["The learned potential PET-OMat, first guess at the structure, which DFT may not use (12 atoms): 10 s on 4 vCPUs (AMD EPYC).", "Our DFT code, r²SCAN+rVV10 single point (12 atoms, 3×3×3 k-mesh, spin-polarised): 30 s on 4 vCPUs (Intel Xeon).", "Our DFT code, r²SCAN+rVV10 single point (12 atoms, 108 k-points): 11 s on 16 vCPUs (Intel Xeon).", "Our DFT code, r²SCAN+rVV10 relaxation (12 atoms, 3×3×3 k-mesh, 5 steps): 11 s on 16 vCPUs (Intel Xeon).", "Our DFT code, r²SCAN+rVV10 single point with band energies, 2 runs (12 atoms, 3×3×3 k-mesh): 13 s (bands at 69 k-points) and 16 s (bands at 47 k-points) on 16 vCPUs (Intel Xeon).", "Our DFT code, r²SCAN+rVV10 single point with band energies (12 atoms, 3×3×3 k-mesh, bands at 23 k-points): 28 s on 4 vCPUs (Intel Xeon).", "Together these used 18 vCPU-minutes."]}}